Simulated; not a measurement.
{"formula": "TiNbB3", "space_group": "Cmcm", "property": "electric field gradients and quadrupole couplings", "method": {"name": "r²SCAN", "program": "dft", "known_error": "In our tests on 74 crystals, 83 quadrupole couplings of various elements lay typically 10% from the measured ones, and within 25% four times in five, though small ones can be far off."}, "notes": ["The gradients are for atoms at rest. Vzz is the tensor's principal value of largest size. A coupling is the size of eQVzz/h, for the isotope's tabulated quadrupole moment Q (Stone, IAEA, INDC(NDS)-0833, 2021). A site's number counts its element's sites in the structure's order."], "caution": "Some of these results are doubtful; see the notes after them.", "structure": {"cell": {"a": 3.264, "b": 19.256, "c": 3.085}, "sites": [["Ti", "4c", 0, 0.0678, 0.25], ["Nb", "4c", 0, 0.7975, 0.25], ["B", "4c", 0, 0.387, 0.25], ["B", "4c", 0, 0.4774, 0.25], ["B", "4c", 0, 0.6616, 0.25]], "relaxed_in": "r²SCAN", "starting_structure": "a calculated one, made by putting other elements into a structure from the Materials Project or the Crystallography Open Database and relaxing it with the learned potential PET-OMat"}, "values": {"sites": {"Ti": {"Vzz_1e21_V_per_m2": 1.89, "asymmetry": 0.71, "isotope": "49Ti", "quadrupole_coupling_size_MHz": 11.3, "highest_NQR_line_MHz": 2.28}, "Nb": {"Vzz_1e21_V_per_m2": -4.2, "asymmetry": 0.21, "isotope": "93Nb", "quadrupole_coupling_size_MHz": 32.5, "highest_NQR_line_MHz": 5.4}, "B1": {"Vzz_1e21_V_per_m2": -0.33, "asymmetry": 0.19, "Vzz_axis": "along b (towards a neighbouring B)", "isotope": "11B", "quadrupole_coupling_size_MHz": 0.323, "highest_NQR_line_MHz": 0.162}, "B2": {"Vzz_1e21_V_per_m2": 0.28, "asymmetry": 0.72, "Vzz_axis": "along a", "isotope": "11B", "quadrupole_coupling_size_MHz": 0.279, "highest_NQR_line_MHz": 0.151}, "B3": {"Vzz_1e21_V_per_m2": 0.13, "asymmetry": 0.41, "Vzz_axis": "along b", "isotope": "11B", "quadrupole_coupling_size_MHz": 0.129, "highest_NQR_line_MHz": 0.066}}}, "ground_state": {"method": "r²SCAN", "program": "dft", "energy_above_hull_meV_per_atom": 19, "magnetic_order": "none"}, "notes_on_the_results": {"notes": ["By Löwdin's projections, B1's p orbital along the axis of Vzz holds 0.88 electrons, and the two across it 0.88 each on average; B2's p orbital along the axis of Vzz holds 0.93 electrons, and the two across it 0.87 each on average; B3's p orbital along the axis of Vzz holds 0.89 electrons, and the two across it 0.88 each on average. These counts move charge from anions to cations, so they compare only between sites with like neighbours, and to about 0.03 electron. In our tests an imbalance of under 0.2 electron followed the gradient poorly.", "At Ti and Nb, a coarser mesh of k-points may change the gradient by up to a quarter, or by 0.04 × 10²¹ V/m² where it is small."]}, "run_times": {"this_property": ["r²SCAN single point with electric field gradients, 2 runs (10 atoms): 9 s (1,920 k-points) and 21 s (3,888 k-points) on 16 vCPUs (Intel Xeon).", "r²SCAN single point (10 atoms, 900 k-points): 10 s on 4 vCPUs (AMD EPYC).", "Together these used 8.7 vCPU-minutes."]}}